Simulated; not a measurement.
{"formula": "Hf3Pd4Sb4", "space_group": "Pm", "property": "Mössbauer parameters", "of": {"nucleus": "121Sb"}, "method": {"name": "r²SCAN", "program": "dft", "known_error": "In our tests its isomer shifts missed 16 measured ones by 0.5 mm/s on average, and its quadrupole couplings missed 83 measured ones of various elements, three of them Sb's, by 10% in the median."}, "notes": ["The parameters are for atoms at rest. Velocities are for the γ ray of 37.13 keV. The coupling is eQVzz, for the ground level's tabulated quadrupole moment Q of −543 mb (Stone, IAEA, INDC(NDS)-0833, 2021). A site's number counts its element's sites in the structure's order.", "The isomer shift is against InSb, from the density at the nucleus by a straight line that is fitted to the measured shifts of 16 sites. In our tests that line put InSb itself at +0.47 mm/s, and not at zero. How well it ranks similar crystals hasn't been tested.", "Spin–orbit coupling is left out, which can move the gradients at and beside Hf and Sb. In our tests it moved some heavy elements' by next to nothing, and Bi's in Bi₂Se₃ by over half.", "Where the asymmetry is near 1, the signs and Vzz's axis say little."], "structure": {"cell": {"a": 6.882, "b": 4.16, "c": 7.962, "beta": 90.82}, "sites": [["Hf", "1a", 0, 0, 0], ["Hf", "1a", 0.4863, 0, 0.096], ["Hf", "1b", 0.567, 0.5, 0.4993], ["Pd", "1a", 0.4196, 0, 0.7321], ["Pd", "1a", 0.8866, 0, 0.3613], ["Pd", "1b", 0.1832, 0.5, 0.2245], ["Pd", "1b", 0.655, 0.5, 0.8621], ["Sb", "1a", 0.28, 0, 0.4187], ["Sb", "1a", 0.8173, 0, 0.6829], ["Sb", "1b", 0.2553, 0.5, 0.8903], ["Sb", "1b", 0.7739, 0.5, 0.18]], "relaxed_in": "r²SCAN", "starting_structure": "a calculated one from the Open Quantum Materials Database"}, "values": {"sites": {"Sb1": {"isomer_shift_mm_per_s": 1.93, "quadrupole_coupling_mm_per_s": -2.0, "Vzz_1e21_V_per_m2": 4.55, "asymmetry": 0.83, "Vzz_axis": "at 31° to its shortest bond (to Pd)"}, "Sb2": {"isomer_shift_mm_per_s": 1.11, "quadrupole_coupling_mm_per_s": 9.85, "Vzz_1e21_V_per_m2": -22.5, "asymmetry": 0.82, "Vzz_axis": "towards a neighbouring Hf"}, "Sb3": {"isomer_shift_mm_per_s": 1.66, "quadrupole_coupling_mm_per_s": -7.01, "Vzz_1e21_V_per_m2": 16.0, "asymmetry": 0.13, "Vzz_axis": "towards a neighbouring Pd"}, "Sb4": {"isomer_shift_mm_per_s": 2.73, "quadrupole_coupling_mm_per_s": -3.47, "Vzz_1e21_V_per_m2": 7.9, "asymmetry": 0.7, "Vzz_axis": "at 54° to its shortest bond (to Pd)"}}, "mean_isomer_shift_mm_per_s": 1.86}, "ground_state": {"method": "r²SCAN", "program": "dft", "energy_above_hull_meV_per_atom": 108, "magnetic_order": "none"}, "notes_on_the_results": {"notes": ["By Löwdin's projections, Sb2's valence shell holds 1.56 s and 3.61 p electrons, of which the p orbital along the axis of Vzz holds 1.31 electrons, and the two across it 1.15 each on average; Sb3's valence shell holds 1.50 s and 3.61 p electrons, of which the p orbital along the axis of Vzz holds 1.13 electrons, and the two across it 1.24 each on average; Sb4's valence shell holds 1.44 s and 3.74 p electrons, of which the p orbital along the axis of Vzz holds 1.22 electrons, and the two across it 1.26 each on average. These counts move charge from anions to cations, so they compare only between sites with like neighbours, and to about 0.03 electron. In our tests an imbalance of under 0.2 electron followed the gradient poorly. In a few test crystals an s electron was worth about −19 mm/s of shift, and a p electron +1.", "The remaining notes are on the crystal's structure and ground state.", "The crystal lies 108 meV per atom above another structure of this formula, one from OQMD in space group I-42m."]}, "run_times": {"this_property": ["r²SCAN single point with electric field gradients, 2 runs (11 atoms): 44 s (378 k-points) and 1.9 min (800 k-points) on 16 vCPUs (Intel Xeon).", "r²SCAN single point (11 atoms, 378 k-points): 74 s on 16 vCPUs (Intel Xeon).", "Together these used 63 vCPU-minutes."]}}